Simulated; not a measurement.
{"formula": "Mg2Ga2Sn", "space_group": "P4/mbm", "property": "electric field gradients and quadrupole couplings", "method": {"name": "r²SCAN", "program": "dft", "known_error": "In our tests on 74 crystals, 83 quadrupole couplings of various elements lay typically 10% from the measured ones, and within 25% four times in five, though small ones can be far off."}, "notes": ["The gradients are for atoms at rest. Vzz is the tensor's principal value of largest size. A coupling is the size of eQVzz/h, for the isotope's tabulated quadrupole moment Q (Stone, IAEA, INDC(NDS)-0833, 2021).", "Spin–orbit coupling is left out, which can move the gradients at and beside Sn. In our tests it moved some heavy elements' by next to nothing, and Bi's in Bi₂Se₃ by over half.", "The remaining notes are on the crystal's structure and ground state.", "r²SCAN puts grey tin, the reference for Sn, about 0.1 eV per atom too far below white tin, the metal (against the real difference in Mehl et al., arXiv:2010.07168). So a metal's formation energy can be about 0.1 eV too high for each Sn atom, as our fit to measured intermetallics also finds, with a wide scatter. That changes its energy above the hull only where elemental Sn is a competing phase."], "caution": "Some of these results are doubtful; see the notes after them.", "structure": {"cell": {"a": 7.984, "c": 3.198}, "sites": [["Mg", "4g", 0.181, 0.681, 0], ["Ga", "4h", 0.3835, 0.8835, 0.5], ["Sn", "2b", 0, 0, 0.5]], "relaxed_in": "r²SCAN", "starting_structure": "a calculated one from the Alexandria database"}, "values": {"sites": {"Mg": {"Vzz_1e21_V_per_m2": 1.22, "asymmetry": 0.08, "isotope": "25Mg", "quadrupole_coupling_size_MHz": 5.88, "highest_NQR_line_MHz": 1.76}, "Ga": {"Vzz_1e21_V_per_m2": -3.53, "asymmetry": 0.15, "Vzz_axis": "at right angles to c (towards a neighbouring Ga)", "isotope": "69Ga", "quadrupole_coupling_size_MHz": 14.6, "highest_NQR_line_MHz": 7.33}, "Sn": {"Vzz_1e21_V_per_m2": -4.45, "asymmetry": 0.0}}}, "ground_state": {"method": "r²SCAN", "program": "dft", "energy_above_hull_meV_per_atom": 116, "magnetic_order": "none"}, "notes_on_the_results": {"notes": ["By Löwdin's projections, Ga's p orbital along the axis of Vzz holds 0.93 electrons, and the two across it 0.88 each on average. These counts move charge from anions to cations, so they compare only between sites with like neighbours, and to about 0.03 electron. In our tests an imbalance of under 0.2 electron followed the gradient poorly.", "At Mg and Sn, a coarser mesh of k-points may change the gradient by up to a quarter, or by 0.04 × 10²¹ V/m² where it is small."]}, "run_times": {"this_property": ["r²SCAN single point with electric field gradients, 2 runs (10 atoms): 10 s (980 k-points) and 17 s (2,106 k-points) on 16 vCPUs (AMD EPYC).", "r²SCAN single point (10 atoms, 396 k-points): 25 s on 4 vCPUs (AMD EPYC).", "Together these used 8.9 vCPU-minutes."]}}